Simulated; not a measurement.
{"formula": "C8H8Cu3Na2O16", "space_group": "P-1", "property": "magnetic ground state among collinear orders", "method": {"name": "r²SCAN+rVV10", "program": "dft", "known_error": "On insulators without a U in our tests, it told rightly whether a magnet has a net moment or is an antiferromagnet in 124 of 135, missed measured ordered moments by 0.4 μB on average, and gave an order to 9 of 22 that really have none. Its competing phases and elements may have used any of our builds. Put on one zero, their energies agreed within 0.13 meV per atom in nine of ten, but about one magnetic run in fifty ended in another state."}, "notes": ["The moments are spins alone, and a site's is that within a sphere whose radius is about 0.4 of its atom's shortest bond.", "A label such as Cu1 counts that element's sites, in the structure's order.", "r²SCAN binds monovalent Cu in oxides too weakly against divalent Cu and the metal, by about 0.1 eV for each Cu atom in our test against measurement. So it makes Cu₂O unstable against CuO and Cu, though the real one is stable.", "Without a U, the gap in r²SCAN+rVV10 of a compound with moments on an open d shell can be several times too narrow."], "caution": "Some of these results are doubtful; see the notes after them.", "values": {"magnetic_order": "antiferromagnetic", "kind_of_order_is_decided_in_this_method": true, "net_moment_μB_per_formula_unit": 0.0, "site_moments_μB": {"Cu1": [0.7, -0.7], "Cu2": [0.65, -0.65], "O1": [0.05, -0.05], "O2": [0.05, -0.05], "O3": [0.05, -0.05], "O4": [0.05, -0.05], "O5": [0.05, -0.05], "O6": [0.05, -0.05]}, "list_of_orders": [{"order": "the ground state's order (spins opposed in all of the Cu2–Cu2 pairs at 2.52 Å, none of the Cu1–Cu2 pairs at 3.70 Å, none of the Cu2–Cu2 pairs at 5.44 Å and all of the Cu1–Cu2 pairs at 6.35 Å)", "energy_meV_per_magnetic_atom": -26}, {"order": "spins opposed in all of the Cu2–Cu2 pairs at 2.52 Å, none of the Cu1–Cu2 pairs at 3.70 Å, all of the Cu2–Cu2 pairs at 5.44 Å and all of the Cu1–Cu2 pairs at 6.35 Å", "energy_meV_per_magnetic_atom": -26}, {"order": "spins opposed in all of the Cu2–Cu2 pairs at 2.52 Å, none of the Cu1–Cu2 pairs at 3.70 Å, none of the Cu2–Cu2 pairs at 5.44 Å and none of the Cu1–Cu2 pairs at 6.35 Å", "energy_meV_per_magnetic_atom": -26}, {"order": "parallel spins", "energy_meV_per_magnetic_atom": 0}]}, "structure": {"cell": {"a": 7.544, "b": 7.502, "c": 8.651, "alpha": 112.08, "beta": 107.71, "gamma": 99.26}, "sites": [["Na", "2i", 0.4485, 0.2225, 0.4754], ["Cu", "1a", 0, 0, 0], ["Cu", "2i", 0.1146, 0.4643, 0.4198], ["H", "2i", 0.1702, 0.684, 0.049], ["H", "2i", 0.1827, 0.2335, 0.7556], ["H", "2i", 0.361, 0.9804, 0.8503], ["H", "2i", 0.435, 0.4593, 0.1314], ["C", "2i", 0.1282, 0.3144, 0.6779], ["C", "2i", 0.2529, 0.8331, 0.7473], ["C", "2i", 0.2647, 0.8286, 0.1692], ["C", "2i", 0.3217, 0.3732, 0.1554], ["O", "2i", -0.0006, 0.3904, 0.7108], ["O", "2i", 0.0945, 0.7881, 0.7649], ["O", "2i", 0.1918, 0.224, 0.0153], ["O", "2i", 0.2015, 0.3228, 0.5666], ["O", "2i", 0.2077, 0.9839, 0.1866], ["O", "2i", 0.2986, 0.7269, 0.6233], ["O", "2i", 0.3362, 0.4343, 0.3161], ["O", "2i", 0.4195, 0.837, 0.28]], "relaxed_in": "r²SCAN+rVV10", "starting_structure": "a measured one from the Crystallography Open Database"}, "ground_state": {"method": "r²SCAN+rVV10", "program": "dft", "energy_above_hull_meV_per_atom": 156}, "notes_on_the_results": {"notes": ["By their coarse meshes of k-points, the list's energies can be several meV off.", "Its volume ends 6% smaller than in the measured structure from which it began.", "Spins are opposed in all of the Cu2–Cu2 pairs at 2.53 Å. The spins form (1 −1 0) layers 1.7 to 2.0 Å apart, three up and three down.", "This is the lowest state found from 18 collinear starts. The list's distances and energies, per Cu, are from rougher runs with fewer k-points, on the structure relaxed from parallel spins. With the two compared states relaxed and with the full k-points, this state lies 27 meV per Cu below parallel spins. The list leaves out further states, from −26 up."]}}